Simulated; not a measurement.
{"formula": "Pt5Ge2", "space_group": "P4/mmm", "property": "orbital make-up of the electronic states", "method": {"name": "r²SCAN, with Löwdin's projections of the states", "program": "our DFT code", "known_error": "In our tests on 61 crystals, our DFT code and VASP agreed within 0.05 eV on a centre and 1 point on a share nine times in ten, but another choice of orbitals often changes a share by 10 to 60% of itself, and typically moves a centre by 0.1 eV, or by 0.3 for an early metal's d and 0.7 for a metal's p."}, "notes": ["Our DFT code projects the states on free atoms' orbitals, made orthogonal by Löwdin's method, and our own script averages over energy, so counts and shares are approximate.", "A shell's centre is the mean energy of the middle 80% of its filled states, over all its element's atoms, and its marks are the means around their 10% and 90% points. Its count includes its share of the bonds, so a formally empty shell has one too.", "Energies are from the Fermi level, and states are counted down to −12 eV, or −17 for Ge 4s and Ge 4p. A shell may have gaps between its marks, so its centre is a mean and needn't be a level. Weight in a distant band can pull a mark far out, and the centre too.", "Densities of states are of both spins, and are converged to about 5%, except beside narrow peaks and in dips. Those at the Fermi level are averaged over about 0.1 eV, so beside a steep edge they take in its tail.", "The rest of the states lies in shells that aren't named, such as most elements' outer s, or in no orbital, as between the atoms. Most metals' empty p shells aren't projected on, so their neighbours' counts and shares take in part of that weight.", "These states are calculated without spin–orbit coupling, which would split Pt 5d."], "caution": "The crystal's structure or ground state is in some doubt; see the notes after the results.", "values": {"filled_shells": {"Pt 5d": {"electrons_per_atom": 9.0, "centre_eV": -3.55, "lower_mark_eV": -6.2, "upper_mark_eV": -1.3}, "Ge 4s": {"electrons_per_atom": 1.5, "centre_eV": -9.73, "lower_mark_eV": -11.6, "upper_mark_eV": -2.3}, "Ge 4p": {"electrons_per_atom": 2.7, "centre_eV": -5.14, "lower_mark_eV": -7.6, "upper_mark_eV": -1.5}}, "states_at_the_fermi_level_per_eV_per_atom": 0.13, "mean_states_per_eV_per_atom_in_ranges_from_the_fermi_level": {"−1.5 to 0 eV": 0.66, "−0.3 to 0 eV": 0.17, "0 to 0.3 eV": 0.13, "0 to 1.5 eV": 0.43}, "shares_at_the_fermi_level_percent": {"Pt 5d": 81, "Ge 4p": 13, "Ge 4s": 2, "the rest": 4}, "states_at_the_fermi_level_per_eV_per_atom_of_its_element": {"Pt 5d": 0.14, "Ge 4s": 0.008, "Ge 4p": 0.059}}, "structure": {"cell": {"a": 3.941, "c": 7.107}, "sites": [["Pt", "1a", 0, 0, 0], ["Pt", "4i", 0, 0.5, 0.2794], ["Ge", "1b", 0, 0, 0.5], ["Ge", "1c", 0.5, 0.5, 0]], "relaxed_in": "r²SCAN", "starting_structure": "a calculated one from the Alexandria database"}, "ground_state": {"method": "r²SCAN", "program": "our DFT code", "energy_above_hull_meV_per_atom": 59, "magnetic_order": "none"}, "notes_on_the_results": {"notes": ["Within 1.5 eV of the Fermi level the density of states, per eV and atom and averaged over about 0.1 eV, is highest (1.20) at −1.40 eV. Within 1.5 eV of the Fermi level it is lowest (0.12) at +0.05 eV.", "The remaining notes are on the crystal's structure and ground state.", "Another structure of this formula, one from OQMD in space group C2/c, lies 55 meV per atom below the crystal."]}, "run_times": {"this_property": ["Our DFT code, r²SCAN single point with density of states (7 atoms, 405 k-points, 2,890-point k-mesh for the density of states): 40 s on 4 vCPUs (AMD EPYC)."]}}